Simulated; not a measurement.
{"formula": "Cu2Au3Zn4", "space_group": "C2/m", "property": "Bader charges", "method": {"name": "r²SCAN, with Bader's analysis of the density", "program": "our DFT code", "known_error": "In our tests on over 100 crystals, our DFT code's and VASP's mean charges of an element differed by 0.01 e in the median, and by about 0.3 e at most, in perchlorates, where our DFT code's match a calculation with all the electrons."}, "notes": ["Sites are numbered by element in the order of the structure's list, and are given only where an element's atoms differ by 0.05 e or more.", "A Bader charge is not an oxidation state: in a salt it's usually smaller, and in an alloy it also counts how the atoms share the space.", "Our own script averages the atoms' charges, and gives any maximum of the density on a bond between two like atoms of a non-metal or metalloid to those atoms.", "Electrons between the atoms, as in an electride, count as an atom's unless the density has a maximum there.", "The values leave out spin–orbit coupling."], "values": {"mean_charges_e": {"Cu": 0.15, "Au": -0.68, "Zn": 0.44}, "charges_of_unlike_sites_e": {"Au1": -0.83, "Au2": -0.61, "Zn1": 0.49, "Zn2": 0.38}, "mean_basin_volumes_Å3": {"Cu": 12.2, "Au": 19.5, "Zn": 12.0}}, "structure": {"cell": {"a": 8.753, "b": 3.787, "c": 8.29, "beta": 107.89}, "sites": [["Cu", "4i", 0.3363, 0, 0.7849], ["Au", "2a", 0, 0, 0], ["Au", "4i", 0.3301, 0, 0.4244], ["Zn", "4i", 0.0066, 0, 0.3323], ["Zn", "4i", 0.3324, 0, 0.1067]], "relaxed_in": "r²SCAN", "starting_structure": "a calculated one from the Alexandria database"}, "ground_state": {"method": "r²SCAN", "program": "our DFT code", "energy_above_hull_meV_per_atom": 19, "magnetic_order": "none"}, "run_times": {"this_property": ["Our DFT code, r²SCAN single point with Bader charges (9 atoms, 675 k-points): 19 s on 16 vCPUs (AMD EPYC)."]}}